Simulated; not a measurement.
{"formula": "Ca2CrTaO6", "space_group": "P2_1/m", "property": "refractive index and optical absorption", "method": {"name": "r²SCAN+U by independent particles, moved to HSE06's gap, without excitons, local fields, phonons or spin–orbit coupling", "program": "dft", "known_error": "We have no test on magnets, and in our tests on 54 other crystals with direct gaps over 1.2 eV, it missed the refractive index measured below the gap by 3% on average."}, "notes": ["In a magnet one shift for all transitions is crude, and those within an ion's own shell, which colour many such crystals, are missing.", "The onsets share the error of HSE06's gap. In our tests on 44 magnetic insulators of 3d metals, HSE06 missed the measured gap, mostly an edge of absorption, by 0.7 eV on average, and was usually too wide.", "The remaining notes are on the crystal's structure and ground state.", "In our tests on oxides, the gap in r²SCAN with a U missed measured ones by 0.5 eV on average, and was about as often too wide as too narrow.", "r²SCAN+U can choose the wrong magnetic order, or give one to a crystal that really has none."], "caution": "The crystal's structure or ground state is in some doubt; see the notes after the results.", "structure": {"cell": {"a": 5.394, "b": 7.74, "c": 5.526, "beta": 90.14}, "sites": [["Ca", "2e", 0.011, 0.25, 0.4385], ["Ca", "2e", 0.4936, 0.25, 0.963], ["Cr", "2a", 0, 0, 0], ["Ta", "2d", 0.5, 0, 0.5], ["O", "2e", 0.5864, 0.25, 0.5243], ["O", "2e", 0.914, 0.25, 0.0264], ["O", "4f", 0.2082, 0.0428, 0.7036], ["O", "4f", 0.2976, 0.0443, 0.2102]], "relaxed_in": "r²SCAN+U (U = 1 eV on Cr)", "starting_structure": "a calculated one from the Materials Project"}, "values": {"refractive_index_at_long_wavelengths": 2.09, "electronic_permittivity": 4.35, "refractive_index_at_589_nm": 2.14, "refractive_index_at_589_nm_by_polarisation": {"along b": 2.11, "at 28° from a": 2.15, "at 28° from c": 2.16}, "birefringence_at_long_wavelengths": 0.038, "birefringence_at_589_nm": 0.042, "abbe_number": 29, "onset_of_direct_absorption_at_1_per_μm_eV": 4.28, "onset_above_band_gap_eV": 0.28, "onset_of_direct_absorption_at_10_per_μm_eV": 4.51, "direct_absorption_at_589_nm_per_μm": 0, "efficiency_of_an_ideal_solar_cell_0.5_μm_thick_by_direct_absorption_percent": 0.0}, "ground_state": {"method": "r²SCAN+U", "program": "dft", "energy_above_hull_meV_per_atom": 27, "magnetic_order": "antiferromagnetic"}, "notes_on_the_results": {"notes": ["Every transition is moved up by 1.28 eV, which makes the least direct gap 4.14 eV, as in HSE06. The band gap in HSE06 is 3.99 eV, and without phonons nothing is absorbed between the two.", "The transition across r²SCAN+U's least direct gap is forbidden or nearly so: its Kane energy 2|p|²/m is under 0.01 eV. The first transition at that point whose mean Kane energy is 1 eV or more lies 0.71 eV higher.", "Some polarisation reaches 1 per μm at 4.21 eV, and at 4.34 eV all of them do, a spread of 0.14 eV. The first polarisation lies along b and the last at 39° from a, 90° apart.", "Up to 11 eV, the mean ε₂, smoothed by 0.1 eV, has peaks of 1.5 at 4.7 eV, 6.1 at 7.3 eV and 4.2 at 10.3 eV.", "The remaining notes are on the crystal's structure and ground state.", "The crystal lies 27 meV per atom above another structure of this formula, one from the Materials Project in space group P2_1/c."]}, "run_times": {"this_property": ["HSE06 single point with band energies (40 atoms, 3×3×3 k-mesh, bands at 10 k-points, spin-polarised): 66 s on 32 vCPUs (AMD EPYC).", "r²SCAN+U single point with independent-particle optics (40 atoms, 90 k-points, 352 bands, k·p interpolation between the k-points, spin-polarised): 4.0 min on 16 vCPUs (AMD EPYC).", "r²SCAN+U single point with independent-particle optics (40 atoms, 90 k-points, 1 k-point for the optics, 139 empty bands, spin-polarised): 74 s on 16 vCPUs (AMD EPYC).", "Together these used 2.0 vCPU-hours."]}}